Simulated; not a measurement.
{"series": "C atoms through sheets with a divacancy", "what_changes": "the sheet", "about": "These values are gathered from the members' own records, and the series may have further members that aren't given here. A pair of members is compared in the methods that have both. The methods disagree on it if two put it in opposite orders, each by more than any stated margin, and it's otherwise too close to tell if one is within that margin. Signs are counted likewise. A percentage is null where the mean size is within the margin. Agreement between methods doesn't show that they're right.", "quantities": [{"quantity": "the atom's binding energy in the deepest minimum that was found at the opening with the sheet's atoms in their places, from the free atom (positive where it binds), in eV", "methods_and_checks": ["Plane-wave PAW DFT in VASP 6.6.1, on a neutral, free-standing sheet. r²SCAN+rVV10 (in TaS₂ and NbS₂, rev-vdW-DF2) relaxed the minima and paths, which the learned potential PET-MAD-S 1.6 proposed, and the other functionals are single points at its structures. Energies are static, with no zero-point terms. This kind missed its only measured barrier: r²SCAN+rVV10 gives 4.2 eV for H through flat graphene, four times the 1.0 eV that one lab infers for it (Sun et al., arXiv:1912.09220), perhaps of another process. H's binding to graphene is within 3% of a value inferred from its lifetime on graphite, and Si's bond in graphene's vacancy within 4% of its imaged length. Six of seven observed sites or moments are right. The exception is H on h-BN, which is seen on B in a thin film, and here rests unbonded. Nothing is checked for the chalcogenides, or for a barrier at a defect. The search can miss a lower path or minimum. Two random cases that were searched again, harder and from another seed, gave the same within 1 meV, which is too few to say how often. The cell's size is still untested for atoms. The other functionals are at the main one's lattice constant, so part of their spread is strain. In graphene and h-BN, RPBE gains about 0.8 eV for each Å by which the sheet's bonds lengthen in all, which can be most of a low barrier, and rev-vdW-DF2 a third of that. "], "members": [{"member": "graphene", "note": "2 of the proposed minima didn't relax in DFT, and could be lower.", "r²SCAN+rVV10": 8.03, "HSE06+D3(BJ)": 8.12, "rev-vdW-DF2": 7.62, "RPBE+D3(0)": 7.08}, {"member": "monolayer h-BN", "r²SCAN+rVV10": 9.32, "HSE06+D3(BJ)": 9.59, "rev-vdW-DF2": 9.2, "RPBE+D3(0)": 8.84}], "agreement": {"margin": 0.1, "all methods": {"on_each_member's_sign": {"agree": 2, "disagree": 0}, "on_each_pair's_order": {"agree": 1, "disagree": 0}}, "HSE06+D3(BJ) against r²SCAN+rVV10": {"on_each_member's_sign": {"agree": 2, "disagree": 0}, "on_each_pair's_order": {"agree": 1, "disagree": 0}, "mean_difference": 0.18, "mean_absolute_difference_as_percent_of_the_mean_size": 2.1, "mean_absolute_difference_in_changes_between_members_as_percent_of_their_mean_size": 14.0}, "rev-vdW-DF2 against r²SCAN+rVV10": {"on_each_member's_sign": {"agree": 2, "disagree": 0}, "on_each_pair's_order": {"agree": 1, "disagree": 0}, "mean_difference": -0.265, "mean_absolute_difference_as_percent_of_the_mean_size": 3.1, "mean_absolute_difference_in_changes_between_members_as_percent_of_their_mean_size": 22.5}, "RPBE+D3(0) against r²SCAN+rVV10": {"on_each_member's_sign": {"agree": 2, "disagree": 0}, "on_each_pair's_order": {"agree": 1, "disagree": 0}, "mean_difference": -0.715, "mean_absolute_difference_as_percent_of_the_mean_size": 8.2, "mean_absolute_difference_in_changes_between_members_as_percent_of_their_mean_size": 36.4}}}]}